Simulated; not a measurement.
{"formula": "Nb5P4", "space_group": "I4/m", "property": "relaxed structure and formation energy", "method": {"name": "r²SCAN", "program": "dft", "known_error": "On compounds other than oxides and halides in our tests, it missed measured formation enthalpies by 0.06 eV per atom and volumes by 1.6% on average. Its competing phases and elements may have used any of our builds. Put on one zero, their energies agreed within 0.13 meV per atom in nine of ten, but about one magnetic run in fifty ended in another state."}, "notes": ["A learned potential took the relaxation's first steps, and DFT finished it. No distortion of lower symmetry was looked for, except any that an order of spins or orbitals brings, so the crystal may be unstable against one.", "The hull is built from a list of measured and predicted phases of these elements, in the same method. Most of those were relaxed by a learned potential and then loosely by DFT, which in a few left the potential's cell as it was.", "In our tests the cohesive energies of 22 transition metals missed by 0.4 eV per atom on average, and a compound carries its elements' errors in proportion.", "The states at the Fermi level are averaged over about 0.1 eV.", "A label such as Nb1 counts that element's sites, in the structure's order.", "The formation energy is relative to bcc Nb and black P (measured enthalpies usually start from red P or else from white P, which lies higher).", "Our list of phases has no other structure of this formula, so none was compared."], "values": {"formation_energy_eV_per_atom": -0.873, "energy_above_hull_meV_per_atom": 179, "cohesive_energy_eV_per_atom": 5.95, "band_gap_eV": 0.0, "states_at_fermi_level_per_eV_per_atom": 0.37, "unenhanced_sommerfeld_coefficient_mJ_per_K2_per_mol_of_atoms": 0.87, "density_g_per_cm3": 6.07, "volume_Å3_per_atom": 17.88, "magnetic_order": "none", "dimensions_of_bonding": 3, "is_polar": false, "nearest_neighbours_Å": {"Nb–P": 2.55}, "neighbours": {"Nb1": "4 P at 2.68 Å and 10 Nb (8 at 2.86 and 2 at 3.41 Å)", "Nb2": "5 P (1 at 2.55, 2 at 2.58 and 2 at 2.59 Å) and 8 Nb at 2.86 to 3.41 Å", "P": "6 Nb at 2.55 to 2.68 Å"}, "lowest_mixture_of_other_formulas": [{"formula": "NbP", "space_group": "I4_1md", "share_of_atoms": 0.556, "formation_energy_eV_per_atom": -1.107, "structure_is_from": "the Materials Project"}, {"formula": "Nb5P3", "space_group": "Pnma", "share_of_atoms": 0.444, "formation_energy_eV_per_atom": -0.985, "structure_is_from": "the Materials Project"}], "energy_above_that_mixture_meV_per_atom": 179}, "structure": {"cell": {"a": 9.713, "c": 3.412}, "sites": [["Nb", "2a", 0, 0, 0], ["Nb", "8h", 0.3011, 0.3716, 0], ["P", "8h", 0.059, 0.2696, 0]], "relaxed_in": "r²SCAN", "before_relaxation": {"source": "a calculated one from the Alexandria database", "space_group": "I4/m", "cell": {"a": 9.761, "c": 3.408}, "sites": [["Nb", "2a", 0, 0, 0], ["Nb", "8h", 0.3009, 0.3712, 0], ["P", "8h", 0.0583, 0.2712, 0]]}}, "notes_on_the_results": {"notes": ["Through its 4 P, Nb1 shares edges with 8 Nb, and corners with 4 Nb (Nb–P–Nb 125°). Through its 5 P, Nb2 shares edges with 8 Nb, and corners with 9 Nb (Nb–P–Nb 125 to 139°).", "The relaxed crystal is itself among the listed phases, one built by analogy with a form of Nb₅Sb₄.", "No lower state came from starting with parallel spins."]}, "run_times": {"relaxation_and_ground_state": ["The learned potential PET-MAD, first guess at the structure, which DFT may not use (9 atoms): 12 s on 4 vCPUs (AMD EPYC).", "r²SCAN single point, 5 runs (9 atoms): from 10 s (192 k-points, light settings) to 19 s (192 k-points, spin-polarised, light settings) on 4 vCPUs (Intel Xeon), summing to 74 s.", "r²SCAN relaxation (9 atoms, 324 k-points, 7 steps): 12 s on 16 vCPUs (Intel Xeon).", "r²SCAN single point with band energies (9 atoms, 324 k-points, bands at 180 k-points): 29 s on 16 vCPUs (Intel Xeon).", "Together these used 17 vCPU-minutes."]}}